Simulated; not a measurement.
{"formula": "Cr2F5", "space_group": "C2/c", "property": "electric field gradients and quadrupole couplings", "method": {"name": "r²SCAN+U (U = 1 eV on Cr)", "program": "dft", "known_error": "In our tests on 74 crystals, none a known magnet or with a U, 83 quadrupole couplings lay typically 10% from the measured ones, but small ones can be far off, and in four salts with nearly degenerate d orbitals Fe's Mössbauer splittings were mostly 1.6 to 3 times too large."}, "notes": ["The gradients are for atoms at rest. Vzz is the tensor's principal value of largest size. A coupling is the size of eQVzz/h, for the isotope's tabulated quadrupole moment Q (Stone, IAEA, INDC(NDS)-0833, 2021). A site's number counts its element's sites in the structure's order.", "The gradients are those of the magnetic state, whose order, uneven filling of the orbitals or slight distortion can give a site a gradient or an asymmetry that the structure's symmetry forbids. Where it makes a site's atoms differ, the largest is given. An NQR line leaves out the hyperfine field of that order, which would split it.", "The remaining notes are on the crystal's structure and ground state.", "In our tests on five chlorides and bromides, the gap in r²SCAN with a U was up to 1.5 eV too narrow. We have tested no fluoride, whose gap may be several eV too narrow.", "r²SCAN+U can choose the wrong magnetic order, or give one to a crystal that really has none."], "caution": "Some of these results are doubtful; see the notes after them.", "values": {"sites": {"Cr1": {"Vzz_1e21_V_per_m2": -1.94, "asymmetry": 0.82, "Vzz_axis": "at 80° to its shortest bond (to F)", "isotope": "53Cr", "quadrupole_coupling_size_MHz": 7.04, "highest_NQR_line_MHz": 3.89}, "Cr2": {"Vzz_1e21_V_per_m2": 2.17, "asymmetry": 0.99, "isotope": "53Cr", "quadrupole_coupling_size_MHz": 7.86, "highest_NQR_line_MHz": 4.53}, "F1": {"Vzz_1e21_V_per_m2": 12.4, "asymmetry": 0.06}, "F2": {"Vzz_1e21_V_per_m2": 9.09, "asymmetry": 0.86}, "F3": {"Vzz_1e21_V_per_m2": 12.1, "asymmetry": 0.16}}}, "structure": {"cell": {"a": 7.809, "b": 7.456, "c": 7.131, "beta": 120.53}, "sites": [["Cr", "4c", 0.25, 0.25, 0], ["Cr", "4d", 0.25, 0.25, 0.5], ["F", "4e", 0, 0.1842, 0.25], ["F", "8f", 0.1326, 0.2232, 0.6787], ["F", "8f", 0.1811, 0.4957, 0.4603]], "relaxed_in": "r²SCAN+U (U = 1 eV on Cr)", "starting_structure": "a measured one from the Crystallography Open Database"}, "ground_state": {"method": "r²SCAN+U", "program": "dft", "energy_above_hull_meV_per_atom": 10, "magnetic_order": "antiferromagnetic"}, "notes_on_the_results": {"notes": ["By Löwdin's projections, Cr1's d orbitals hold 4.36 electrons, and dxy + dx²−y² − (dxz + dyz)/2 − dz² is −0.60, with z along the axis of Vzz; Cr2's d orbitals hold 4.02 electrons, and dxy + dx²−y² − (dxz + dyz)/2 − dz² is +0.04, with z along the axis of Vzz. These counts move charge from anions to cations, so they compare only between sites with like neighbours, and to about 0.03 electron. A positive imbalance makes Vzz more positive, but uneven p orbitals, which aren't counted, often outweigh it.", "Where the asymmetry is near 1, Vzz's sign and axis say little.", "The remaining notes are on the crystal's structure and ground state.", "The lowest calculated mixture of competing phases rests on the fitted energy of Cr, with which that metal's compounds are usually off by 0.1 eV for each of its atoms, and seldom by over 0.3. Alloys and other metal-rich compounds of Cr are left out in r²SCAN+U, and one of them might lower the mixture.", "In rougher runs, whose k-points may differ, another magnetic order has nearly the lowest one's energy, and a gap in r²SCAN+U that is about 0.4 eV wider.", "The electrons with a U may settle in several states, and this is the lowest that a search found in this cell."]}, "run_times": {"this_property": ["r²SCAN+U single point with electric field gradients (28 atoms, 120 k-points, spin-polarised): 25 s on 16 vCPUs (AMD EPYC).", "r²SCAN+U single point (28 atoms, 120 k-points, spin-polarised): 38 s on 16 vCPUs (AMD EPYC).", "Together these used 17 vCPU-minutes."]}}